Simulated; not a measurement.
{"formula": "K3Zn2F9", "space_group": "P-3m1", "property": "Bader charges", "method": {"name": "r²SCAN, with Bader's analysis of the density", "program": "our DFT code", "known_error": "In our tests on over 100 crystals, our DFT code's and VASP's mean charges of an element differed by 0.01 e in the median, and by about 0.3 e at most, in perchlorates, where our DFT code's match a calculation with all the electrons."}, "notes": ["Sites are numbered by element in the order of the structure's list, and are given only where an element's atoms differ by 0.05 e or more.", "A Bader charge is not an oxidation state: in a salt it's usually smaller, and in an alloy it also counts how the atoms share the space.", "Our own script averages the atoms' charges, and gives any maximum of the density on a bond between two like atoms of a non-metal or metalloid to those atoms.", "Electrons between the atoms, as in an electride, count as an atom's unless the density has a maximum there.", "The remaining notes are on the crystal's structure and ground state.", "Without a U, r²SCAN can turn an insulating oxide or halide with moments into a metal.", "r²SCAN can give a metal moments that are too large, or that the real one lacks, and can choose the wrong order."], "caution": "The crystal's structure or ground state is in some doubt; see the notes after the results.", "structure": {"cell": {"a": 5.636, "c": 7.218}, "sites": [["K", "1a", 0, 0, 0], ["K", "2d", "1/3", "2/3", 0.3652], ["Zn", "2d", "1/3", "2/3", 0.842], ["F", "3e", 0.5, 0, 0], ["F", "6i", 0.1738, 0.8262, 0.6938]], "relaxed_in": "r²SCAN", "starting_structure": "a calculated one from the Alexandria database"}, "values": {"mean_charges_e": {"K": 0.91, "Zn": 1.68, "F": -0.68}, "charges_of_unlike_sites_e": {"F1": -0.73, "F2": -0.65}, "mean_basin_volumes_Å3": {"K": 18.1, "Zn": 7.3, "F": 14.4}}, "ground_state": {"method": "r²SCAN", "program": "our DFT code", "energy_above_hull_meV_per_atom": 37, "magnetic_order": "ferromagnetic", "kind_of_order_is_decided_in_this_method": false}, "notes_on_the_results": {"notes": ["The remaining notes are on the crystal's structure and ground state.", "The magnetic order is undecided, since the lowest states are too close to rank with confidence.", "The Zn ions lie on a symmetry axis and, by a rough count from the net moment, may have their d level partly filled. Uniform strains that split it led to no clearly lower state, but no run started from a Jahn–Teller distortion that alternates from ion to ion. So r²SCAN could have missed a gap that needs such a distortion, or an order of the orbitals or charges."]}, "run_times": {"this_property": ["Our DFT code, r²SCAN single point with Bader charges (14 atoms, 576 k-points, spin-polarised): 41 s on 16 vCPUs (Intel Xeon)."]}}